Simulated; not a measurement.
{"formula": "Ba2Co4O7Cl", "space_group": "P-1", "property": "orbital make-up of the electronic states", "method": {"name": "r²SCAN+U (U = 2.3 eV on Co), with Löwdin's projections of the states", "program": "our DFT code", "known_error": "In our tests on eleven compounds of Cr to Ni, VASP's U, which acts on other orbitals than our DFT code's, gave the d states 1 to 9 points more of the valence edge, in one made the lowest empty state another band's, and moved the d states' centre up by up to 0.4 eV and the anion's p down by up to 0.6 in the five where those were compared, while another choice of orbitals often changes a share by 10 to 60% of itself."}, "notes": ["Our DFT code projects the states on free atoms' orbitals, made orthogonal by Löwdin's method, and our own script averages over energy, so counts and shares are approximate.", "A shell's centre is the mean energy of the middle 80% of its filled states, over all its element's atoms, and its marks are the means around their 10% and 90% points. Its count includes its share of the bonds, so a formally empty shell has one too.", "What a shell has below the lowest energy that is counted, as in the 2s bands of N, O and F, is left out, so its count can be short.", "Energies are from the Fermi level, and states are counted down to −12 eV, or −17 for Ba 5p. A shell may have gaps between its marks, so its centre is a mean and needn't be a level. Weight in a distant band can pull a mark far out, and the centre too.", "The U lowers the filled states of the shell that it acts on and raises the empty ones, so these figures depend on its size.", "Densities of states are of both spins, and are converged to about 5%, except beside narrow peaks and in dips. Those at the Fermi level are averaged over about 0.1 eV, so beside a steep edge they take in its tail.", "The rest of the states lies in shells that aren't named, such as most elements' outer s, or in no orbital, as between the atoms. Most metals' empty p shells aren't projected on, so their neighbours' counts and shares take in part of that weight.", "The empty d shell of Ba is projected on for the shares, and not for the counts.", "The d shell of Ba is wide enough to take in part of the neighbours' states, so its weight at the Fermi level can be too high.", "These states are calculated without spin–orbit coupling, which would split Ba 5p.", "The remaining notes are on the crystal's structure and ground state.", "r²SCAN+U can choose the wrong magnetic order, or give one to a crystal that really has none.", "With a U, an order of the d orbitals can distort a crystal far more than it really does."], "caution": "The crystal's structure or ground state is in some doubt; see the notes after the results.", "structure": {"cell": {"a": 5.725, "b": 5.74, "c": 15.554, "alpha": 79.56, "beta": 79.41, "gamma": 60.11}, "sites": [["Ba", "2i", 0.0692, 0.0708, 0.7908], ["Ba", "2i", 0.2129, 0.2102, 0.3642], ["Co", "1a", 0, 0, 0], ["Co", "1c", 0, 0.5, 0], ["Co", "1d", 0.5, 0, 0], ["Co", "1e", 0.5, 0.5, 0], ["Co", "2i", 0.2823, 0.28, 0.1552], ["Co", "2i", 0.3964, 0.3981, 0.809], ["Cl", "2i", 0.139, 0.142, 0.5803], ["O", "2i", 0.0522, 0.5899, 0.769], ["O", "2i", 0.1561, 0.1582, 0.0705], ["O", "2i", 0.1577, 0.6144, 0.0711], ["O", "2i", 0.3547, 0.3542, 0.9361], ["O", "2i", 0.3845, 0.8426, 0.9295], ["O", "2i", 0.4098, 0.9443, 0.2299], ["O", "2i", 0.4152, 0.4061, 0.2311]], "relaxed_in": "r²SCAN+U (U = 2.3 eV on Co)", "starting_structure": "a calculated one from the Materials Project"}, "values": {"filled_shells": {"Ba 5p": {"electrons_per_atom": 5.9, "centre_eV": -12.32, "lower_mark_eV": -12.8, "upper_mark_eV": -11.1}, "Co 3d": {"electrons_per_atom": 7.1, "centre_eV": -3.28, "lower_mark_eV": -6.2, "upper_mark_eV": -1.2}, "Cl 3p": {"electrons_per_atom": 5.8, "centre_eV": -4.1, "lower_mark_eV": -4.4, "upper_mark_eV": -3.8}, "O 2p": {"electrons_per_atom": 5.1, "centre_eV": -3.81, "lower_mark_eV": -6.4, "upper_mark_eV": -1.4}}, "states_at_the_fermi_level_per_eV_per_atom": 0.3, "mean_states_per_eV_per_atom_in_ranges_from_the_fermi_level": {"−1.5 to 0 eV": 0.44, "−0.3 to 0 eV": 0.11, "0 to 0.3 eV": 0.13, "0 to 1.5 eV": 0.026}, "shares_at_the_fermi_level_percent": {"Co 3d": 74, "O 2p": 23, "Ba 5d": 2, "the rest": 2}, "states_at_the_fermi_level_per_eV_per_atom_of_its_element": {"Ba 5d": 0.032, "Co 3d": 0.77, "Cl 3p": 0.004, "O 2p": 0.13}}, "ground_state": {"method": "r²SCAN+U", "program": "our DFT code", "energy_above_hull_meV_per_atom": 23, "magnetic_order": "ferromagnetic", "kind_of_order_is_decided_in_this_method": false}, "notes_on_the_results": {"notes": ["Within 1.5 eV of the Fermi level the density of states, per eV and atom and averaged over about 0.1 eV, is highest (1.12) at −1.45 eV. Unaveraged, it is under 0.002, as in a gap or a very light band, from about +0.13 to +1.63 eV.", "The remaining notes are on the crystal's structure and ground state.", "The crystal's structure is within 0.1 Å of space group R-3m.", "The crystal's relaxation began in space group R-3m with 28 atoms in the primitive cell, and didn't keep that symmetry.", "The magnetic order is undecided, since a search that included doubled cells couldn't be completed, and an order in one may lie lower.", "The electrons with a U may settle in several states, and this is the lowest that a search found in this cell.", "The ground state's Fermi level lies about 0.1 eV above a gap of about 0.5 eV, with 1 electron between them for every 28 atoms, and about 0.1 eV below a gap of about 1.5 eV, with 1 hole between them for every 28 atoms. A functional without exact exchange, or a high symmetry, can spread out a carrier that the real crystal traps.", "The crystal comes out as a metal with its U, which suits insulators: a U favours moments, and an order of charges or orbitals that would open a gap can be missed."]}, "run_times": {"this_property": ["Our DFT code, r²SCAN+U single point with density of states, 2 runs (28 atoms, 147 k-points, 845-point k-mesh for the density of states, spin-polarised): 9.9 to 11 min each on 16 vCPUs (AMD EPYC).", "Of these, the runs added for the analysis of the shells (methods run: r²SCAN+U) used 3.0 vCPU-hours.", "Of these, the runs added for the analysis of the Fermi level (methods run: r²SCAN+U) used 2.6 vCPU-hours.", "A calculation may also rest on runs that weren't added for it."]}}